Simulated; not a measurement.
{"step": "Si–H + H′₂ → Si–H′ + HH′", "site": "a dangling bond on Si, backed by two Si and one Ge", "place": "0.4 Å into the Si₀.₇₅Ge₀.₂₅ from interface 1, the upper (001) face of Si₀.₇₅Ge₀.₂₅ under SiO₂", "stack": "HfO₂/SiO₂ on Si₀.₇₅Ge₀.₂₅(001)", "series": ["a molecule that takes the H off one passivated site (at H104, a dangling bond on Si, backed by two Si and one Ge) in a stack of HfO₂/SiO₂ on Si₀.₇₅Ge₀.₂₅(001), by the molecule", "the step X–H + H′₂ → X–H′ + HH′ (X is the site's own atom), at the dangling bonds in a stack of HfO₂/SiO₂ on Si₀.₇₅Ge₀.₂₅(001)"], "model": "The clean cell has 289 atoms and is 10.9 × 10.9 Å in the plane. It repeats 16 Å of Si₀.₇₅Ge₀.₂₅, 6 Å of amorphous SiO₂, 10 Å of amorphous HfO₂ and 6 Å of amorphous SiO₂, with no vacuum. The cell is a periodic stack of 16 Å of Si₀.₇₅Ge₀.₂₅(001), at Si's r²SCAN lattice in the plane, and 10 Å of amorphous HfO₂, of about 9.5 g/cm³, with 6 Å of amorphous SiO₂ between them on each side. The alloy is ordered, and its outermost plane on each face is all Si. The channel's two faces have 24 Si–O and 4 Si–H bonds, and 2 Si–Si between their own atoms. The film has just enough oxygen to close every shell. The learned potentials NEP89 and PET-MAD melted the film and cooled it over about 160 ps, with restraints that kept the faces' chosen bonds, the layers and a small dipole, and kept it from crystallising. It was chosen from several such quenches for a clean gap and a weak field in the channel, in r²SCAN, as HfO₂/SiO₂ on Si(001), whose elements were then changed. r²SCAN made and undid 12 defects in it, to let it settle, and relaxed its atoms and its period. A real interface has many local structures, and this is only one model.", "method": "Plane-wave PAW DFT in our DFT code, with waves that fade out about a cutoff of 510 eV and end at 561, the one k-point (¼, ¼, ¼) and 0.01 eV of Gaussian smearing. A model of springs sketched routes for this step, with its possible partners and the sides from which they meet. A learned potential followed those, and proposed 4 routes. The meta-GGA r²SCAN took a single point at each one's top, and relaxed the ends of each, with all atoms free in a fixed lattice. It ran a climbing-image nudged elastic band of five inner images on 3 of them, and the one with about the lowest top is given, with a preference for the named bonds and for low ends. The screened hybrid HSE06 then relaxed that route's ends and band again. The values in the double range-separated hybrid HISS are single points on HSE06's structures. The values in r²SCAN+rVV10 and the GGA RPBE are single points on r²SCAN's structures. The periodic images of each stage's fitted dipole are removed by this study's own model of layered dielectrics. Every functional's start, top and end were solved with a search for lower electronic states. This is one step at one site of one model, and another mechanism can be lower. The energies have no vibrations, tunnelling or temperature.", "known_errors": "Against 10 measured activation energies of H₂'s reaction with dangling bonds and of the H's loss, with zero-point terms, HSE06 was 0.35 eV off on average (16% of their size). That missed our marks, but beat predicting no change between like cases. The others' mean misses were: HISS 0.36 eV (17%), r²SCAN 0.39 eV (18%). At the Si and Ge of a channel, its barriers counted from H₂ in the gas were on average 0.33 eV too low (21%), and its energies to free an H atom 0.48 eV too high (18%). Some of the measured barriers count from H₂ dissolved in the oxide, which could move that first error by 0.1 eV (6%) either way. Those are all in Si, SiGe, SiC or SiO₂, and no other material's, passivant's or step's energy was checked. In 162 cases drawn at random, a wider search from another seed found a top over 0.1 eV lower in r²SCAN for 11, by up to 1.05 eV (65% of its barrier). In 124 cases, VASP's r²SCAN barrier on the same structures differed by 0.01 eV on average (0.9%).", "notes": ["In HSE06 the path passes a well of at least 0.67 eV, so it is more than one step, and only one of its tops was climbed.", "In r²SCAN the path passes a well of at least 0.35 eV, so it is more than one step, and only one of its tops was climbed."], "conventions": "The reaction energy is the end's less the start's. Each is this route's own local minimum, with the reactants or the products side by side, and their lowest form can lie well under it. Atoms keep their numbers in the clean stack, but for added ones and the site's own H, which follow those, and z runs across the layers. Each near atom is given in one periodic image, so a bond may cross the cell's edge. An IAO charge is an atom's charge in our DFT code's intrinsic atomic orbitals.", "bonds_in_HSE06": {"broken": ["Si93–H290", "Hf140–H291", "H291–H292"], "formed": ["Si93–H291", "H290–H292"]}, "barrier_eV": {"HSE06": 2.8, "HISS": 3.1, "r²SCAN": 2.74, "r²SCAN+rVV10": 2.73, "RPBE": 2.61}, "reverse_barrier_eV": {"HSE06": 2.45, "HISS": 2.74, "r²SCAN": 2.4, "r²SCAN+rVV10": 2.39, "RPBE": 2.27}, "reaction_energy_eV": {"HSE06": 0.35, "HISS": 0.36, "r²SCAN": 0.35, "r²SCAN+rVV10": 0.35, "RPBE": 0.34}, "eV over the neutral passivated site alone and H₂ in the gas": {"start": {"HSE06": -0.2, "HISS": -0.24, "r²SCAN": -0.26, "r²SCAN+rVV10": -0.35, "RPBE": 0.0}, "top": {"HSE06": 2.6, "HISS": 2.86, "r²SCAN": 2.49, "r²SCAN+rVV10": 2.38, "RPBE": 2.61}, "end": {"HSE06": 0.15, "HISS": 0.12, "r²SCAN": 0.09, "r²SCAN+rVV10": 0.0, "RPBE": 0.34}}, "agreement_of_the_functionals": {"spread_of_the_barrier": "0.49 eV, or 18% of HSE06's barrier", "all_give_the_reaction_energy_one_sign": true}, "paths": {"HSE06": {"distance_along_it_angstrom": [0.0, 2.41, 4.72, 6.33, 9.4, 11.89, 14.26], "uncorrected_energy_eV": [0.0, 2.0, 1.33, 1.44, 1.51, 2.8, 0.35], "lengths_angstrom": {"Si93–H290": [1.49, 1.77, 3.27, 3.32, 3.32, 2.78, 3.71], "Si93–H291": [4.32, 4.63, 5.3, 4.21, 3.27, 1.88, 1.49], "Hf140–H291": [2.36, 2.36, 2.39, 3.19, 4.46, 5.22, 5.14], "H290–H292": [4.09, 4.77, 5.11, 4.27, 3.24, 1.14, 0.74], "H291–H292": [0.76, 0.76, 0.76, 0.75, 0.75, 0.91, 2.66]}}, "r²SCAN": {"distance_along_it_angstrom": [0.0, 2.07, 4.82, 6.0, 9.21, 11.82, 14.24], "uncorrected_energy_eV": [0.0, 1.67, 1.31, 1.44, 1.53, 2.74, 0.35], "lengths_angstrom": {"Si93–H290": [1.49, 1.58, 3.32, 3.32, 3.32, 2.79, 3.92], "Si93–H291": [4.35, 4.64, 5.33, 4.4, 3.39, 1.89, 1.49], "Hf140–H291": [2.35, 2.4, 2.4, 3.02, 4.45, 5.21, 5.14], "H290–H292": [4.13, 4.2, 5.05, 4.42, 3.39, 1.15, 0.74], "H291–H292": [0.76, 0.76, 0.75, 0.75, 0.74, 0.9, 2.69]}}}, "hydrogen's_vibrations_in_r²SCAN": {"moving_atoms_with_all_others_held": ["H290", "H291", "H292"], "harmonic_modes_per_cm": {"start": [187, 231, 345, 530, 588, 599, 900, 2122, 4203], "top": ["1109i", 315, 560, 649, 956, 1103, 1118, 1309, 2252], "end": ["115i", 128, 222, 323, 496, 593, 601, 2125, 4436]}, "zero_point_energy_to_add_eV": {"barrier": {"H": -0.089, "D": -0.063}, "reverse_barrier": {"H": -0.041, "D": -0.029}, "reaction_energy": {"H": -0.048, "D": -0.034}}}, "rates": {"about": "Estimates as (kT/h) exp(−barrier/kT), with any zero-point term above, and with no entropy or tunnelling. They are for atoms that already lie as at that end, so the supply of a reactant isn't in them. A barrier under 0.15 eV has none, nor has a path with no top between its ends, or an end that is held or that lies over a dip. The isotope ratio is from the harmonic partition functions of the modes above. An error of 0.1 eV is a factor of 18 at 125 °C, and of 6 at 400 °C.", "forward at 125 °C": {"log10_per_second": {"HSE06": -21.4, "HISS": -25.2, "r²SCAN": -20.6, "r²SCAN+rVV10": -20.5, "RPBE": -19.0}, "spread_in_decades": 6.2, "rate_over_that_with_D_for_every_moving_H": 3.6}, "forward at 400 °C": {"log10_per_second": {"HSE06": -7.1, "HISS": -9.4, "r²SCAN": -6.7, "r²SCAN+rVV10": -6.6, "RPBE": -5.7}, "spread_in_decades": 3.7, "rate_over_that_with_D_for_every_moving_H": 2.6}, "reverse at 125 °C": {"log10_per_second": {"HSE06": -17.6, "HISS": -21.2, "r²SCAN": -16.9, "r²SCAN+rVV10": -16.8, "RPBE": -15.3}, "spread_in_decades": 5.9, "rate_over_that_with_D_for_every_moving_H": 3.3}, "reverse at 400 °C": {"log10_per_second": {"HSE06": -4.9, "HISS": -7.1, "r²SCAN": -4.5, "r²SCAN+rVV10": -4.4, "RPBE": -3.5}, "spread_in_decades": 3.6, "rate_over_that_with_D_for_every_moving_H": 2.5}}, "electrons_in_HSE06": {"gap of Si₀.₇₅Ge₀.₂₅, eV": 0.91, "start": {"iao_charges": {"H290": -0.06, "H291": 0.05, "H292": 0.04, "Si93": 0.09}}, "top": {"iao_charges": {"H290": -0.08, "H291": -0.05, "H292": 0.07, "Si93": 0.07}}, "end": {"iao_charges": {"H290": 0.0, "H291": -0.06, "H292": 0.0, "Si93": 0.09}}}, "ends_in_HSE06": {"start": [{"atom": "H290", "bonds_angstrom": {"Si93": 1.492}}, {"atom": "H291", "bonds_angstrom": {"H292": 0.758, "Hf140": 2.359}, "bond_angles_degrees": [83.3]}, {"atom": "H292", "bonds_angstrom": {"H291": 0.758}}, {"atom": "Si93", "bonds_angstrom": {"H290": 1.492, "Si82": 2.361, "Ge87": 2.412, "Si92": 2.435}, "bond_angles_degrees": [105.4, 108.1, 109.0, 110.4, 111.1, 112.5]}], "end": [{"atom": "H290", "bonds_angstrom": {"H292": 0.742}}, {"atom": "H291", "bonds_angstrom": {"Si93": 1.49}}, {"atom": "H292", "bonds_angstrom": {"H290": 0.742}}, {"atom": "Si93", "bonds_angstrom": {"H291": 1.49, "Si82": 2.361, "Ge87": 2.413, "Si92": 2.431}, "bond_angles_degrees": [105.4, 108.3, 108.8, 110.4, 110.7, 112.9]}]}, "near_atoms_in_HSE06_angstrom": {"start": {"H292": [-1.6, -3.21, 2.78], "H291": [-1.5, -2.49, 2.55], "H290": [-1.31, -0.14, 0.1], "Si93": [-1.54, -0.57, -1.31], "Ge87": [0.44, -1.46, -2.36], "O105": [1.58, 2.1, -0.05], "O289": [0.88, 1.43, 2.43], "Si251": [1.27, 2.63, 1.45], "O201": [0.07, -0.87, 3.44], "Si82": [-2.31, 1.24, -2.63], "Si96": [1.66, -3.15, -1.07], "Si94": [2.11, 2.87, -1.39], "O107": [2.31, -2.91, 0.42], "Si138": [0.93, 0.48, 3.72], "Si92": [-3.34, -2.21, -1.36], "O100": [4.6, -0.73, 0.0], "O262": [2.52, 0.18, 3.92], "O103": [-4.11, -2.32, 0.12], "Ge79": [-0.91, -2.79, -3.95], "Si160": [-1.28, 4.54, 1.57], "Si175": [3.2, -3.47, 1.66], "O214": [-4.63, -0.71, 2.13], "O242": [2.42, -3.23, 3.09], "Hf140": [-0.63, -2.19, 4.72], "O106": [-1.47, 5.32, 0.17], "Ge74": [-3.64, 0.02, -4.2], "O205": [4.63, -2.72, 1.67], "O169": [-0.65, -5.44, 2.75], "O173": [-2.45, -2.75, 5.42], "O139": [-0.25, -4.33, 4.97], "Si282": [-0.23, 5.08, 4.27], "Si135": [-3.6, -3.8, 5.86], "O143": [-3.35, -5.21, 5.14]}, "top, those over 0.1 Å from the start": {"H292": [0.0, 0.0, 0.0], "H291": [-0.9, -0.1, 0.0], "H290": [0.97, -0.19, -0.58], "Si93": [-1.54, -0.81, -1.62], "Ge87": [0.75, -1.2, -1.97], "Si82": [-2.31, 1.15, -2.69], "O107": [2.34, -3.01, 0.46], "Si92": [-3.39, -2.32, -1.39], "Ge79": [-1.03, -2.6, -3.86], "Ge74": [-3.73, 0.02, -4.25]}, "end, those over 0.1 Å from the start": {"H292": [1.31, -0.19, 0.5], "H291": [-1.33, -0.15, 0.09], "H290": [1.48, -0.85, 0.79]}}, "other_routes_in_r²SCAN": ["Its top lies 0.08 eV over the given one's.", "Its top lies 0.08 eV over the given one's."], "run_times": ["r²SCAN relaxation in our DFT code (289 atoms): 197 s on 16 vCPUs (AMD EPYC).", "r²SCAN single point with a search for lower states in our DFT code, 4 runs (289 to 291 atoms): 242 to 909 s each on 32 vCPUs (AMD EPYC, AMD EPYC 9755, Intel Xeon).", "sketches of the reaction's routes from a model of springs: 4 s on 2 vCPUs (AMD EPYC).", "searches for saddles and their ends with a learned potential, and not DFT (291 atoms): 174 s on one shared H100.", "r²SCAN single point in our DFT code, 4 runs (291 atoms): 111 to 171 s each on 16 vCPUs (AMD EPYC, Intel Xeon, Intel Xeon 6975P-C).", "r²SCAN relaxation of a reaction's end in our DFT code, 8 runs (291 atoms): 274 to 1,457 s each on 16 vCPUs (AMD EPYC, Intel Xeon, Intel Xeon 6975P-C).", "r²SCAN elastic band in our DFT code, 3 runs (291 atoms): 905 to 1,960 s each on 32 vCPUs (AMD EPYC, Intel Xeon).", "HSE06 relaxation in our DFT code (289 atoms): 642 s on 32 vCPUs (AMD EPYC).", "HSE06 single point with a search for lower states in our DFT code (289 atoms): 87 s on one H200.", "HSE06 relaxation of a reaction's end in our DFT code, 2 runs (291 atoms): 522 to 658 s each on 32 vCPUs (AMD EPYC).", "HSE06 elastic band in our DFT code (291 atoms): 303 s on one H100.", "HSE06 single point with a search for lower states in our DFT code, 3 runs (291 atoms): 80 to 93 s each on one H100.", "HISS single point with a search for lower states in our DFT code, 4 runs (289 to 291 atoms): 97 to 105 s each on one H100.", "RPBE single point with a search for lower states in our DFT code, 4 runs (289 to 291 atoms): 91 to 428 s each on 32 vCPUs (AMD EPYC, AMD EPYC 9755, Intel Xeon).", "r²SCAN+rVV10 single point with a search for lower states in our DFT code, 4 runs (289 to 291 atoms): 119 to 728 s each on 32 vCPUs (AMD EPYC, Intel Xeon).", "r²SCAN displacements of hydrogen in our DFT code, 3 runs (291 atoms): 986 to 1,172 s each on 16 vCPUs (AMD EPYC, Intel Xeon)."]}